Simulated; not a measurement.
{"formula": "Sc3ZrAl2", "space_group": "P4/mmm", "property": "magnetic ground state among collinear orders", "method": {"name": "r²SCAN", "program": "dft", "known_error": "On metals with no moment on V to Ni or in an f shell in our tests, it told rightly whether a magnet has a net moment or is an antiferromagnet in 4 of 7, gave moments to 7 of 18 that have no magnetic order, and made weak magnets' moments several times too large. Its competing phases and elements may have used any of our builds. Put on one zero, their energies agreed within 0.13 meV per atom in nine of ten, but about one magnetic run in fifty ended in another state."}, "caution": "Some of these results are doubtful; see the notes after them.", "structure": {"cell": {"a": 3.313, "c": 11.394}, "sites": [["Sc", "1a", 0, 0, 0], ["Sc", "2g", 0, 0, 0.3126], ["Zr", "1d", 0.5, 0.5, 0.5], ["Al", "2h", 0.5, 0.5, 0.1561]], "relaxed_in": "r²SCAN", "starting_structure": "a calculated one from the Alexandria database"}, "values": {"magnetic_order": "none", "kind_of_order_is_decided_in_this_method": true, "net_moment_μB_per_formula_unit": 0.0, "list_of_orders": [{"order": "spins opposed in all of the Zr–Zr pairs at 3.31 Å and all at 11.39 Å (0.2 μB on Zr)", "energy_meV_per_magnetic_atom": -1.3}, {"order": "spins opposed in all of the Zr–Zr pairs at 3.31 Å and none at 11.39 Å (0.2 μB on Zr)", "energy_meV_per_magnetic_atom": -1.3}, {"order": "no moments", "energy_meV_per_magnetic_atom": 0}]}, "ground_state": {"method": "r²SCAN", "program": "dft", "energy_above_hull_meV_per_atom": 64}, "notes_on_the_results": {"notes": ["By their coarse meshes of k-points, the list's energies can be several meV off.", "This is the lowest state found from eight collinear starts. The list's distances and energies, per Zr, are from rougher runs with fewer k-points, on the structure relaxed from parallel spins. With the two compared states relaxed and with the full k-points, the lowest of them loses its moments."]}}